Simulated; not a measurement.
{"formula": "Na4Sr2GeP4", "space_group": "Cc", "property": "electric field gradients and quadrupole couplings", "method": {"name": "r²SCAN+rVV10", "program": "dft", "known_error": "In our tests on 74 crystals, 83 quadrupole couplings of various elements lay typically 10% from the measured ones, and within 25% four times in five, though small ones can be far off."}, "notes": ["The gradients are for atoms at rest. Vzz is the tensor's principal value of largest size. A coupling is the size of eQVzz/h, for the isotope's tabulated quadrupole moment Q (Stone, IAEA, INDC(NDS)-0833, 2021). A site's number counts its element's sites in the structure's order."], "caution": "Some of these results are doubtful; see the notes after them.", "structure": {"cell": {"a": 9.296, "b": 16.093, "c": 7.266, "beta": 90.8}, "sites": [["Na", "4a", 0, 0.0709, 0], ["Na", "4a", 0.0849, 0.4235, 0.5362], ["Na", "4a", 0.0866, 0.2353, 0.6991], ["Na", "4a", 0.301, 0.3544, 0.0238], ["Sr", "4a", 0.0056, 0.2604, 0.1966], ["Sr", "4a", 0.2892, 0.0252, 0.6933], ["Ge", "4a", 0.3004, 0.1676, 0.312], ["P", "4a", 0.006, 0.4054, 0.9198], ["P", "4a", 0.0837, 0.0968, 0.4041], ["P", "4a", 0.2908, 0.3056, 0.4118], ["P", "4a", 0.2931, 0.1629, 0.9843]], "relaxed_in": "r²SCAN+rVV10", "starting_structure": "a guess, made by putting other elements into another crystal's structure, and relaxing or resizing it with learned potentials"}, "values": {"sites": {"Na1": {"Vzz_1e21_V_per_m2": -1.04, "asymmetry": 0.7, "Vzz_axis": "at 15° to its shortest bond (to P)", "isotope": "23Na", "quadrupole_coupling_size_MHz": 2.63, "highest_NQR_line_MHz": 1.42}, "Na2": {"Vzz_1e21_V_per_m2": 0.85, "asymmetry": 0.56, "Vzz_axis": "towards a neighbouring P", "isotope": "23Na", "quadrupole_coupling_size_MHz": 2.14, "highest_NQR_line_MHz": 1.13}, "Na3": {"Vzz_1e21_V_per_m2": -0.42, "asymmetry": 0.92, "Vzz_axis": "at 69° to its shortest bond (to P)", "isotope": "23Na", "quadrupole_coupling_size_MHz": 1.05, "highest_NQR_line_MHz": 0.592}, "Na4": {"Vzz_1e21_V_per_m2": 0.89, "asymmetry": 0.54, "Vzz_axis": "towards a neighbouring P", "isotope": "23Na", "quadrupole_coupling_size_MHz": 2.25, "highest_NQR_line_MHz": 1.18}, "Sr1": {"Vzz_1e21_V_per_m2": 4.5, "asymmetry": 0.74, "isotope": "87Sr", "quadrupole_coupling_size_MHz": 33.2, "highest_NQR_line_MHz": 5.28}, "Sr2": {"Vzz_1e21_V_per_m2": 3.28, "asymmetry": 0.87, "isotope": "87Sr", "quadrupole_coupling_size_MHz": 24.2, "highest_NQR_line_MHz": 3.77}, "Ge": {"Vzz_1e21_V_per_m2": 2.96, "asymmetry": 0.95, "isotope": "73Ge", "quadrupole_coupling_size_MHz": 14.0, "highest_NQR_line_MHz": 2.16}, "P1": {"Vzz_1e21_V_per_m2": 9.59, "asymmetry": 0.05}, "P2": {"Vzz_1e21_V_per_m2": 9.2, "asymmetry": 0.21}, "P3": {"Vzz_1e21_V_per_m2": 9.32, "asymmetry": 0.26}, "P4": {"Vzz_1e21_V_per_m2": 7.31, "asymmetry": 0.15}}}, "ground_state": {"method": "r²SCAN+rVV10", "program": "dft", "energy_above_hull_meV_per_atom": 0, "magnetic_order": "none"}, "notes_on_the_results": {"notes": ["Where the asymmetry is near 1, Vzz's sign and axis say little.", "The remaining notes are on the crystal's structure and ground state.", "At its size, the gap in r²SCAN+rVV10 is typically 20 to 40% too narrow, by our tests, and can be under half the real one."]}, "run_times": {"this_property": ["r²SCAN+rVV10 single point with electric field gradients (22 atoms, 80 k-points): 24 s on 16 vCPUs (Intel Xeon)."]}}